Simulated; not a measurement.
{"formula": "V15Au", "space_group": "Pmmm", "property": "electric field gradients and quadrupole couplings", "method": {"name": "r²SCAN", "program": "dft", "known_error": "These runs use the DFT code's usual PAW data, as the ground state did."}, "notes": ["The gradients are for atoms at rest. Vzz is the tensor's principal value of largest size. A coupling is the size of eQVzz/h, for the isotope's tabulated quadrupole moment Q (Stone, IAEA, INDC(NDS)-0833, 2021). A site's number counts its element's sites in the structure's order.", "Spin–orbit coupling is left out, which can move the gradients at and beside Au. In our tests it moved some heavy elements' by next to nothing, and Bi's in Bi₂Se₃ by over half.", "The gradients are those of the magnetic state, whose order, uneven filling of the orbitals or slight distortion can give a site a gradient or an asymmetry that the structure's symmetry forbids. Where it makes a site's atoms differ, the largest is given. An NQR line leaves out the hyperfine field of that order, which would split it."], "caution": "Some of these results are doubtful; see the notes after them.", "structure": {"cell": {"a": 4.783, "b": 4.76, "c": 9.58}, "sites": [["V", "1a", 0, 0, 0], ["V", "2k", 0.2504, 0.5, 0], ["V", "2l", 0.2579, 0.5, 0.5], ["V", "2s", 0.5, 0, 0.1275], ["V", "2s", 0.5, 0, 0.3746], ["V", "2t", 0.5, 0.5, 0.2518], ["V", "4u", 0, 0.2526, 0.2449], ["Au", "1c", 0, 0, 0.5]], "relaxed_in": "r²SCAN", "starting_structure": "a guess, made by putting other elements into another crystal's structure, and relaxing or resizing it with learned potentials"}, "values": {"sites": {"V1": {"Vzz_1e21_V_per_m2": -0.87, "asymmetry": 0.34, "isotope": "51V", "quadrupole_coupling_size_MHz": 1.09, "highest_NQR_line_MHz": 0.232}, "V2": {"Vzz_1e21_V_per_m2": 5.67, "asymmetry": 0.09, "isotope": "51V", "quadrupole_coupling_size_MHz": 7.13, "highest_NQR_line_MHz": 1.53}, "V3": {"Vzz_1e21_V_per_m2": 2.61, "asymmetry": 0.55, "isotope": "51V", "quadrupole_coupling_size_MHz": 3.29, "highest_NQR_line_MHz": 0.682}, "V4": {"Vzz_1e21_V_per_m2": 3.93, "asymmetry": 0.06, "isotope": "51V", "quadrupole_coupling_size_MHz": 4.95, "highest_NQR_line_MHz": 1.06}, "V5": {"Vzz_1e21_V_per_m2": 3.61, "asymmetry": 0.72, "isotope": "51V", "quadrupole_coupling_size_MHz": 4.53, "highest_NQR_line_MHz": 0.918}, "V6": {"Vzz_1e21_V_per_m2": 0.23, "asymmetry": 0.7, "isotope": "51V", "quadrupole_coupling_size_MHz": 0.284, "highest_NQR_line_MHz": 0.058}, "V7": {"Vzz_1e21_V_per_m2": 4.78, "asymmetry": 0.25, "isotope": "51V", "quadrupole_coupling_size_MHz": 6.01, "highest_NQR_line_MHz": 1.28}, "Au": {"Vzz_1e21_V_per_m2": 2.06, "asymmetry": 0.63, "Vzz_axis": "along c", "isotope": "197Au", "quadrupole_coupling_size_MHz": 27.2, "highest_NQR_line_MHz": 14.5}}}, "ground_state": {"method": "r²SCAN", "program": "dft", "energy_above_hull_meV_per_atom": null, "magnetic_order": "ferrimagnetic", "kind_of_order_is_decided_in_this_method": false}, "notes_on_the_results": {"notes": ["At Au, a coarser mesh of k-points changes the gradient by 6%.", "By Löwdin's projections in the DFT code, Au's d orbitals hold 9.38 electrons, and dxy + dx²−y² − (dxz + dyz)/2 − dz² is −0.01, with z along the axis of Vzz. These counts move charge from anions to cations, so they compare only between sites with like neighbours, and to about 0.03 electron. A positive imbalance makes Vzz more positive, but uneven p orbitals, which aren't counted, often outweigh it.", "The gradient at Au is less sure than the known error says. Those of linear gold(I) were 11 to 38% too small, and those of square-planar gold(III) up to 1.9 mm/s off, most of all where the measured one is near zero.", "At V1, V2, V3, V4, V5, V6 and V7, a coarser mesh of k-points may change the gradient by up to a quarter, or by 0.04 × 10²¹ V/m² where it is small.", "The remaining notes are on the crystal's structure and ground state.", "The magnetic order is undecided, since the lowest states are too close to rank with confidence. DFT often gives a metal weak moments that the real one lacks, so this one's may not be real.", "We don't give the energy above the hull, which is in doubt."]}, "run_times": {"this_property": ["r²SCAN single point with electric field gradients (16 atoms, 900 k-points, spin-polarised): 2.0 min on 16 vCPUs (Intel Xeon).", "r²SCAN single point with electric field gradients on a coarser k-mesh as a check (16 atoms, 448 k-points, spin-polarised): 3.7 min on 16 vCPUs (Intel Xeon).", "r²SCAN single point (16 atoms, 448 k-points, spin-polarised): 2.7 min on 16 vCPUs (AMD EPYC).", "Together these used 2.2 vCPU-hours."]}}